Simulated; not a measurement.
{"formula": "BaAsSe2", "space_group": "C2", "property": "phonon spectrum", "method": {"name": "harmonic phonons by finite displacements in r²SCAN+rVV10", "program": "Our DFT code for the forces and phonopy 4.13 for the interpolation, with our own scripts for the force constants and sums", "known_error": "In our tests of r²SCAN, 11 of 136 crystals with a measured structure had an imaginary mode, and in 7 crystals whose lowest mode was at 20i to 73i cm⁻¹, VASP's lay within 9 cm⁻¹ of it."}, "notes": ["The force constants are from frozen waves at 6 distinct wavevectors, on a superlattice that is at least 12 Å across.", "The LO–TO splitting is from Born charges and ε∞ found by perturbation theory in our DFT code with r²SCAN.", "The optical frequencies at Γ are without the shift of the longitudinal modes.", "The zone's boundary is listed only where a wave doubles the cell.", "The dispersion's lines are in the reciprocal axes of the conventional cell, and run from Γ up to the wave that doubles the primitive cell. A point with * is interpolated, which is least sure for the lowest branches, and can make a real mode imaginary. At ζ = 0 the longitudinal modes have their shift for that direction.", "A negative frequency is an imaginary one.", "Wavevectors q are in the reciprocal axes of the conventional cell.", "The remaining notes are on the crystal's structure and ground state.", "The gap in r²SCAN+rVV10 is typically 20 to 30% too narrow, by our tests."], "caution": "Some of these results are doubtful; see the notes after them.", "structure": {"cell": {"a": 12.463, "b": 6.481, "c": 6.125, "beta": 91.24}, "sites": [["Ba", "4c", 0.1818, 0, 0.2499], ["As", "4c", 0.0172, 0.5357, 0.6987], ["Se", "4c", 0.0799, 0.879, 0.7483], ["Se", "4c", 0.1743, 0.5029, 0.2437]], "relaxed_in": "r²SCAN+rVV10", "starting_structure": "a calculated one from the Alexandria database"}, "values": {"has_imaginary_modes": true, "most_imaginary_frequency_cm-1": -21, "most_imaginary_at": "q = (1, 0, 0)", "highest_frequency_cm-1": 265, "optical_frequencies_at_gamma_cm-1": [41, 45, 54, 58, 67, 67, 73, 75, 100, 108, 114, 125, 138, 143, 157, 162, 228, 237, 239, 252, 256], "highest_longitudinal_frequency_at_gamma_cm-1": 265, "frequencies_at_zone_boundary_cm-1": {"q = (1, 0, 0)": [-21, 15, 28, 43, 48, 55, 62, 72, 79, 81, 86, 104, 110, 121, 125, 138, 140, 157, 162, 230, 241, 243, 256, 261], "q = (1, 0, 1/2)": [-16, 10, 38, 46, 59, 62, 63, 75, 77, 86, 88, 94, 102, 119, 125, 136, 146, 157, 160, 231, 239, 242, 255, 260], "q = (1/2, 1/2, 0)": [25, 26, 37, 49, 55, 60, 63, 75, 77, 98, 103, 103, 113, 119, 122, 137, 138, 154, 160, 228, 239, 240, 253, 262], "q = (1/2, 1/2, 1/2)": [26, 36, 50, 54, 60, 69, 70, 73, 80, 92, 101, 102, 108, 118, 121, 132, 145, 153, 159, 229, 237, 241, 256, 260], "q = (0, 0, 1/2)": [31, 31, 42, 44, 51, 57, 61, 64, 72, 75, 84, 97, 104, 122, 122, 131, 151, 157, 161, 229, 236, 240, 254, 257]}, "dispersion_cm-1": {"(ζ, 0, 0)": {"ζ = 0": [0, 0, 0, 42, 45, 56, 58, 67, 70, 73, 93, 100, 113, 114, 125, 138, 143, 157, 162, 228, 238, 239, 256, 259], "ζ = 1/4*": [5, 13, 25, 35, 45, 57, 59, 65, 68, 75, 91, 101, 112, 116, 125, 137, 142, 157, 162, 228, 238, 240, 257, 259], "ζ = 1/2*": [6, 19, 23, 38, 52, 58, 60, 62, 71, 76, 89, 104, 111, 120, 124, 137, 141, 157, 162, 229, 240, 241, 257, 259], "ζ = 3/4*": [-18, 17, 29, 38, 53, 56, 61, 70, 75, 78, 86, 105, 110, 122, 124, 138, 140, 157, 162, 230, 241, 243, 256, 260], "ζ = 1": [-21, 15, 28, 43, 48, 55, 62, 72, 79, 81, 86, 104, 110, 121, 125, 138, 140, 157, 162, 230, 241, 243, 256, 261]}, "(0, ζ, 0)": {"ζ = 0": [0, 0, 0, 41, 46, 54, 58, 67, 68, 75, 83, 100, 108, 114, 129, 138, 143, 162, 168, 229, 237, 241, 252, 265], "ζ = 1/4*": [-8, 13, 37, 45, 55, 58, 61, 68, 73, 85, 90, 100, 106, 116, 128, 138, 140, 161, 164, 229, 237, 241, 252, 264], "ζ = 1/2*": [-9, 25, 36, 51, 56, 65, 67, 75, 76, 99, 101, 107, 109, 117, 124, 137, 138, 155, 159, 229, 239, 240, 253, 262], "ζ = 3/4*": [-14, 27, 36, 50, 51, 64, 70, 70, 78, 86, 94, 102, 109, 120, 125, 138, 139, 156, 161, 230, 240, 242, 255, 261], "ζ = 1": [-21, 15, 28, 43, 48, 55, 62, 72, 79, 81, 86, 104, 110, 121, 125, 138, 140, 157, 162, 230, 241, 243, 256, 261]}, "(0, 0, ζ)": {"ζ = 0": [0, 0, 0, 42, 45, 55, 58, 67, 68, 73, 83, 100, 114, 118, 125, 138, 151, 157, 166, 228, 238, 239, 252, 256], "ζ = 1/12*": [-7, 10, 16, 43, 46, 54, 58, 67, 68, 72, 84, 99, 114, 117, 125, 137, 151, 157, 166, 228, 238, 240, 252, 257], "ζ = 1/8*": [-6, 14, 23, 43, 47, 53, 59, 67, 68, 71, 84, 98, 115, 117, 126, 136, 151, 157, 166, 228, 238, 240, 252, 257], "ζ = 1/4*": [12, 23, 41, 46, 50, 51, 59, 65, 67, 71, 85, 97, 113, 117, 126, 134, 151, 157, 164, 228, 237, 240, 253, 257], "ζ = 3/8*": [23, 30, 42, 47, 50, 57, 62, 64, 66, 72, 86, 96, 108, 119, 124, 132, 151, 157, 162, 229, 237, 240, 254, 257], "ζ = 1/2": [31, 31, 42, 44, 51, 57, 61, 64, 72, 75, 84, 97, 104, 122, 122, 131, 151, 157, 161, 229, 236, 240, 254, 257]}}, "density_of_states": {"bin_width_cm-1": 20, "percent_of_modes": [2, 7, 12, 16, 9, 10, 10, 9, 3, 0, 0, 8, 10, 3], "percent_imaginary": 0.7}, "mean_frequency_cm-1": null, "zero_point_energy_meV_per_atom": null, "vibrational_entropy_J_per_K_mol_atoms": null, "isochoric_heat_capacity_J_per_K_mol_atoms": null}, "ground_state": {"method": "r²SCAN+rVV10", "program": "our DFT code", "energy_above_hull_meV_per_atom": 77, "magnetic_order": "none"}, "notes_on_the_results": {"notes": ["There are imaginary modes at 2 of the 6 wavevectors that were calculated. The lowest calculated mode is 21i cm⁻¹ at the zone-boundary point q = (1, 0, 0). It has 47% of its kinetic energy on Se, 40% on Ba and 12% on As. Se moves furthest. So the crystal would probably distort at 0 K, unless zero-point motion prevents it. Heat can make such a structure stable, which harmonic phonons can't show.", "The sums over the modes don't count as values, since they need every mode to be real. With every imaginary mode, which is 0.7% of all, taken as a real one of the same size, the sums over the zone give a mean frequency of 121 cm⁻¹, a zero-point energy of 22.5 meV per atom, and at 298 K an entropy of 44.3 and a heat capacity of 24.0 J/(K·mol of atoms). The lowest gap in the spectrum runs from 168 to 228 cm⁻¹."]}, "run_times": {"this_property": ["Our DFT code, r²SCAN+rVV10 single point (8 atoms, 128 k-points): 33 s on 4 vCPUs (AMD EPYC).", "Our DFT code, r²SCAN+rVV10 single point, 110 runs: from 9 s (8 atoms, 128 k-points) to 30 s (16 atoms, 64 k-points) on 16 vCPUs, summing to 33 min.", "Our DFT code, r²SCAN DFPT permittivity and Born charges with their ground state (8 atoms, 72 k-points, 8×8×8 k-mesh for the density and further k-points of its own for the field's response): 2.8 min on 16 vCPUs (AMD EPYC).", "phonopy, phonon spectrum and thermal properties from given force constants (8 atoms): 2 s on 4 vCPUs (AMD EPYC).", "phonopy, phonon density of states from given force constants (8 atoms): 2 s on 4 vCPUs (AMD EPYC).", "phonopy, phonon dispersion from given force constants (8 atoms): 1 s on 4 vCPUs (AMD EPYC).", "Together these used 9.5 vCPU-hours."]}}